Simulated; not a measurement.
{"conductor": "Ir (fcc)", "space_group": "Fm-3m (225)", "shape": "a free-standing (100) film", "atoms_in_the_bare_cut's_repeat": "Ir5", "nominal_thickness_nm_at_r²SCAN's_lattice": 0.96, "series": ["The (100) films of Ir (fcc)"], "about": "The ballistic conductance counts the channels that are open along the current, with the atoms at rest. It's the most that this perfect periodic structure could pass, with ideal contacts, and isn't a resistivity: a real line conducts far less once it's longer than a mean free path, and roughness can scatter its surface's states most.", "method": "Plane-wave PAW DFT in VASP, in r²SCAN, PBEsol, RPBE and PBEsol+SOC, at 450 eV, with the datasets Ir, about 15 Å of vacuum and no dipole correction. The structure is r²SCAN's, and in PBEsol and RPBE it's scaled evenly to that method's own bulk volume, without being relaxed again. PBEsol+SOC adds spin–orbit coupling to PBEsol's converged potential, without further self-consistency. The self-consistent run, which gives the work function, has a Gaussian smearing of 0.06 eV, and k-points that span 60 Å or more. In its fixed potential we took the bands and their slopes at 1233 k-points in r²SCAN, on a mesh that is 3 times as fine near the Fermi level. Our own script then continued each level linearly across its cell of that mesh, found the chemical potential at 300 K, and averaged the number of open channels over the electrons' energies. The bulk's values are calculated likewise, along the same direction. The nominal thickness is that of a layer that holds the conductor's atoms at the bulk's mean volume for an atom. The excess energy is at 0 K, over as much of the bulk crystal as its atoms make. 1 fΩ m² is 10⁻¹⁵ Ω m², and one quantum is 77.5 µS.", "structure_found_by": "It's a flat cut through the crystal. It keeps r²SCAN's bulk lattice along its plane, in the shortest repeat. PBEsol relaxed all its atoms, both as cut and from a shaken start with no symmetry. The shaken one ended no lower, to within 4 meV, so r²SCAN then relaxed the other. Longer repeats and other packings weren't searched, so it needn't be the lowest form, and a real film might reconstruct or break up. r²SCAN's relaxation has 0.1 eV of smearing, and k-points that span 40 Å or more. With those it also tried a start with parallel moments and one with mixed signs. No moment of 0.1 μB stayed that lowers the cell by 3 meV, so the final runs start with no spin.", "tests": "Our sums gave free electrons' exact conductance within 1% in one, two and three dimensions, but they can miscount at a node or a small gap, usually upwards, unless the mesh there is very fine. Several metals' bulk conductances are within about 1% of those that a second code, our DFT code, gave by another method, and CoSi's and CuAl2's within 3%. A finer mesh moved most tested bulks' by at most about 1%. In seven films, of Cu, Ru, Mo, NiAl, MoP, CoSi and NbAs, a cutoff of 600 eV, 5 Å more vacuum, denser k-points or a finer mesh for the bands moved r²SCAN's conductance by at most 1.1%, its excess energy by 0.4% and its work function by 0.03 eV (0.7%). ", "lab_check": "The conductance hasn't been checked against measurements. The work functions missed our check, on 24 clean faces of ten elements, in films of 1.5 nm or more, against Derry, Kern and Worth's recommended values (as arXiv:1902.07811 quotes them). On average r²SCAN's were 0.28 eV (5.9%) off, PBEsol's 0.20 eV (4.2%) and RPBE's 0.41 eV (8.7%), mostly too low, where our mark was 5%. Their changes between faces were 38 to 43% off, against a mark of 35%, though about 89% had the right sign.", "results": {"r²SCAN": {"ballistic_conductance_along": {"[011]": {"in_quanta_of_2e2_over_h_per_nm_of_width": 20.5, "per_area_of_the_cross_section_per_fOhm_m2": 1.65, "the_bulk's_per_fOhm_m2": 2.01, "over_the_bulk's": 0.821, "quanta_with_the_chemical_potential_shifted_by_eV": {"-0.2": 21.2, "-0.1": 20.8, "+0.1": 21.0, "+0.2": 21.1}, "conductivity_over_the_bulk's_if_all_states_had_one_lifetime": 0.701}, "[001]": {"in_quanta_of_2e2_over_h_per_nm_of_width": 21.5, "per_area_of_the_cross_section_per_fOhm_m2": 1.73, "the_bulk's_per_fOhm_m2": 2.02, "over_the_bulk's": 0.856, "quanta_with_the_chemical_potential_shifted_by_eV": {"-0.2": 21.7, "-0.1": 21.6, "+0.1": 22.1, "+0.2": 22.2}, "conductivity_over_the_bulk's_if_all_states_had_one_lifetime": 0.701}}, "density_of_states_at_the_chemical_potential_per_eV_and_atom_of_the_conductor": 0.89, "the_bulk's_density_of_states": 0.876, "work_function_eV": 5.65, "excess_energy_eV_per_atom": 0.577, "excess_energy_per_nominal_surface_J_m2": 3.11}, "PBEsol": {"lengths_scaled_by": 0.9951, "ballistic_conductance_along": {"[011]": {"in_quanta_of_2e2_over_h_per_nm_of_width": 20.9, "per_area_of_the_cross_section_per_fOhm_m2": 1.69, "the_bulk's_per_fOhm_m2": 2.04, "over_the_bulk's": 0.827, "quanta_with_the_chemical_potential_shifted_by_eV": {"-0.2": 21.4, "-0.1": 21.3, "+0.1": 21.4, "+0.2": 22.1}, "conductivity_over_the_bulk's_if_all_states_had_one_lifetime": 0.701}, "[001]": {"in_quanta_of_2e2_over_h_per_nm_of_width": 21.7, "per_area_of_the_cross_section_per_fOhm_m2": 1.76, "the_bulk's_per_fOhm_m2": 2.06, "over_the_bulk's": 0.853, "quanta_with_the_chemical_potential_shifted_by_eV": {"-0.2": 21.9, "-0.1": 21.9, "+0.1": 22.3, "+0.2": 23.0}, "conductivity_over_the_bulk's_if_all_states_had_one_lifetime": 0.701}}, "density_of_states_at_the_chemical_potential_per_eV_and_atom_of_the_conductor": 0.926, "the_bulk's_density_of_states": 0.895, "work_function_eV": 5.72, "excess_energy_eV_per_atom": 0.604, "excess_energy_per_nominal_surface_J_m2": 3.29}, "RPBE": {"lengths_scaled_by": 1.0091, "ballistic_conductance_along": {"[011]": {"in_quanta_of_2e2_over_h_per_nm_of_width": 20.6, "per_area_of_the_cross_section_per_fOhm_m2": 1.65, "the_bulk's_per_fOhm_m2": 1.99, "over_the_bulk's": 0.825, "quanta_with_the_chemical_potential_shifted_by_eV": {"-0.2": 21.2, "-0.1": 20.8, "+0.1": 21.2, "+0.2": 22.2}, "conductivity_over_the_bulk's_if_all_states_had_one_lifetime": 0.701}, "[001]": {"in_quanta_of_2e2_over_h_per_nm_of_width": 21.6, "per_area_of_the_cross_section_per_fOhm_m2": 1.72, "the_bulk's_per_fOhm_m2": 2.01, "over_the_bulk's": 0.858, "quanta_with_the_chemical_potential_shifted_by_eV": {"-0.2": 21.6, "-0.1": 21.5, "+0.1": 22.2, "+0.2": 23.2}, "conductivity_over_the_bulk's_if_all_states_had_one_lifetime": 0.701}}, "density_of_states_at_the_chemical_potential_per_eV_and_atom_of_the_conductor": 0.999, "the_bulk's_density_of_states": 0.967, "work_function_eV": 5.41, "excess_energy_eV_per_atom": 0.494, "excess_energy_per_nominal_surface_J_m2": 2.62}, "PBEsol+SOC": {"lengths_scaled_by": 0.9951, "ballistic_conductance_along": {"[011]": {"in_quanta_of_2e2_over_h_per_nm_of_width": 17.8, "per_area_of_the_cross_section_per_fOhm_m2": 1.44, "the_bulk's_per_fOhm_m2": 1.94, "over_the_bulk's": 0.742, "quanta_with_the_chemical_potential_shifted_by_eV": {"-0.2": 19.7, "-0.1": 18.6, "+0.1": 18.1, "+0.2": 17.5}, "conductivity_over_the_bulk's_if_all_states_had_one_lifetime": 0.591}, "[001]": {"in_quanta_of_2e2_over_h_per_nm_of_width": 18.8, "per_area_of_the_cross_section_per_fOhm_m2": 1.52, "the_bulk's_per_fOhm_m2": 1.95, "over_the_bulk's": 0.781, "quanta_with_the_chemical_potential_shifted_by_eV": {"-0.2": 20.4, "-0.1": 19.6, "+0.1": 19.0, "+0.2": 18.4}, "conductivity_over_the_bulk's_if_all_states_had_one_lifetime": 0.591}}, "density_of_states_at_the_chemical_potential_per_eV_and_atom_of_the_conductor": 0.939, "the_bulk's_density_of_states": 0.91}}, "agreement_on_the_conductance_per_area": {"[011]": {"range_across_methods_as_percent_of_their_mean": 15, "it_is": "below the bulk's in every method"}, "[001]": {"range_across_methods_as_percent_of_their_mean": 14, "it_is": "below the bulk's in every method"}}, "inside_the_film": {"about": "In r²SCAN. The shares of the conductance along [011] weigh each state by its projections on the atoms' spheres, which favour d orbitals.", "layers": 5, "spacings_of_the_top_layers_in_the_bulk_and_here_A": [[1.926, 1.81], [1.926, 1.949], [1.926, 1.949]], "percent_of_the_conductance_by_layer_from_the_top": [["Ir", 22.0], ["Ir", 19.0], ["Ir", 18.1], ["Ir", 19.0], ["Ir", 22.0]]}, "structure_in_r²SCAN": {"repeat_A": [[2.724, 0.0, 0.0], [0.0, 2.724, 0.0]], "currents'_directions": {"[011]": [1.0, 0.0, 0.0], "[001]": [0.707, 0.707, 0.0]}, "atoms_A": [["Ir", 0.0, 0.0, 7.591], ["Ir", 1.362, 1.362, 9.401], ["Ir", 0.0, 0.0, 11.35], ["Ir", 1.362, 1.362, 13.299], ["Ir", 0.0, 0.0, 15.109]]}, "run_times": ["r²SCAN relaxation of a bulk crystal, in VASP, 2 runs (1 atoms): 13 to 29 s each on 16 vCPUs (AMD EPYC).", "r²SCAN bands of a bulk crystal, in VASP (1 atoms): 200 s on 16 vCPUs (AMD EPYC).", "PBEsol relaxation of a bulk crystal, in VASP, 2 runs (1 atoms): 6 to 26 s each on 16 vCPUs (AMD EPYC).", "PBEsol bands of a bulk crystal, in VASP (1 atoms): 95 s on 16 vCPUs (AMD EPYC).", "RPBE relaxation of a bulk crystal, in VASP, 2 runs (1 atoms): 7 to 15 s each on 16 vCPUs (AMD EPYC).", "RPBE bands of a bulk crystal, in VASP (1 atoms): 379 s on 16 vCPUs (AMD EPYC).", "PBEsol bands with spin–orbit coupling of a bulk crystal, in VASP (1 atoms): 740 s on 16 vCPUs (AMD EPYC).", "PBEsol relaxation of a film, in VASP, 2 runs (5 atoms): 66 to 110 s each on 16 vCPUs (AMD EPYC).", "r²SCAN relaxation of a film, in VASP (5 atoms): 136 s on 16 vCPUs (Intel Xeon).", "r²SCAN single point of a film, in VASP, 2 runs (5 atoms): 184 to 280 s each on 16 vCPUs (AMD EPYC).", "r²SCAN bands of a film, in VASP (5 atoms): 1,315 s on 16 vCPUs (Intel Xeon).", "r²SCAN single point of a bulk crystal, in VASP (1 atoms): 42 s on 16 vCPUs (Intel Xeon).", "PBEsol bands of a film, in VASP (5 atoms): 504 s on 16 vCPUs (AMD EPYC).", "PBEsol single point of a bulk crystal, in VASP (1 atoms): 30 s on 16 vCPUs (Intel Xeon).", "RPBE bands of a film, in VASP (5 atoms): 618 s on 16 vCPUs (Intel Xeon).", "RPBE single point of a bulk crystal, in VASP (1 atoms): 15 s on 16 vCPUs (AMD EPYC).", "PBEsol bands with spin–orbit coupling of a film, in VASP (5 atoms): 2,209 s on 16 vCPUs (AMD EPYC)."]}